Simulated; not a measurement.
{"formula": "CuInO(PO4)", "space_group": "Pnma", "property": "relaxed structure and formation energy", "method": {"name": "r²SCAN", "program": "dft", "known_error": "On oxides and halides in our tests, it missed measured formation enthalpies by 0.07 eV per atom and volumes by 1% on average. Its competing phases and elements may have used any of our builds. Put on one zero, their energies agreed within 0.13 meV per atom in nine of ten, but about one magnetic run in fifty ended in another state."}, "notes": ["A learned potential took the relaxation's first steps, and DFT finished it. No distortion of lower symmetry was looked for, except any that an order of spins or orbitals brings, so the crystal may be unstable against one.", "The hull is built from a list of measured and predicted phases of these elements, in the same method. Most of those were relaxed by a learned potential and then loosely by DFT, which in a few left the potential's cell as it was.", "In our tests the cohesive energies of 22 transition metals missed by 0.4 eV per atom on average, and a compound carries its elements' errors in proportion.", "A label such as O1 counts that element's sites, in the structure's order.", "Our list of phases has no other structure of this formula, so none was compared.", "Its gap is called direct or indirect in the zone of the magnetic cell, which is twice as large as the crystal's primitive cell and folds its bands.", "r²SCAN can choose the wrong magnetic order, or give one to a crystal that really has none."], "caution": "Some of these results are doubtful; see the notes after them.", "structure": {"cell": {"a": 7.84, "b": 6.645, "c": 7.277}, "sites": [["Cu", "4a", 0, 0, 0], ["In", "4c", 0.1774, 0.25, 0.2874], ["P", "4c", 0.3951, 0.25, 0.8583], ["O", "4c", 0.0681, 0.25, 0.5489], ["O", "4c", 0.2457, 0.25, 0.9925], ["O", "4c", 0.4319, 0.25, 0.3762], ["O", "8d", 0.1215, 0.563, 0.2308]], "relaxed_in": "r²SCAN", "before_relaxation": {"source": "a measured one from the Crystallography Open Database", "space_group": "Pnma", "cell": {"a": 7.745, "b": 6.61, "c": 7.306}, "sites": [["Cu", "4a", 0, 0, 0], ["In", "4c", 0.173, 0.25, 0.2882], ["P", "4c", 0.3911, 0.25, 0.858], ["O", "4c", 0.0637, 0.25, 0.546], ["O", "4c", 0.2384, 0.25, 0.9904], ["O", "4c", 0.4282, 0.25, 0.3735], ["O", "8d", 0.1236, 0.5437, 0.2313]]}}, "values": {"formation_energy_eV_per_atom": -1.867, "energy_above_hull_meV_per_atom": 15, "cohesive_energy_eV_per_atom": 4.85, "band_gap_eV": 1.68, "gap_is_direct": false, "least_direct_gap_eV": 1.82, "density_g_per_cm3": 5.07, "volume_Å3_per_atom": 11.85, "magnetic_order": "antiferromagnetic", "kind_of_order_is_decided_in_this_method": true, "net_moment_μB_per_formula_unit": 0.0, "dimensions_of_bonding": 3, "is_polar": false, "nearest_neighbours_Å": {"P–O": 1.51, "Cu–O": 1.96, "In–O": 2.09}, "neighbours": {"Cu": "6 O (2 at 1.96, 2 at 1.98 and 2 at 2.54 Å)", "In": "6 O at 2.09 to 2.26 Å [InO₆ octahedron, angles 72 to 105°]", "P": "4 O (1 at 1.51, 1 at 1.52 and 2 at 1.56 Å)", "O1": "1 P at 1.51 Å and 1 In at 2.09 Å (P–O–In 141°)", "O2": "1 P at 1.52 Å, 1 In at 2.21 Å (P–O–In 144°) and 2 Cu at 2.54 Å", "O3": "2 Cu at 1.96 Å and 2 In at 2.10 and 2.26 Å", "O4": "1 P at 1.56 Å, 1 Cu at 1.98 Å and 1 In at 2.17 Å"}, "shortest_distances_of_other_pairs_Å": {"Cu–In": 3.01, "Cu–Cu": 3.32, "In–In": 3.96}, "lowest_mixture_of_other_formulas": [{"formula": "InPO4", "space_group": "Cmcm", "share_of_atoms": 0.75, "formation_energy_eV_per_atom": -2.253, "structure_is_from": "the Materials Project"}, {"formula": "CuO", "space_group": "C2/c", "share_of_atoms": 0.25, "formation_energy_eV_per_atom": -0.771, "structure_is_from": "the Materials Project"}], "energy_above_that_mixture_meV_per_atom": 15}, "measured": ["Measured at an unlisted temperature: a = 7.745 Å, b = 6.610 Å and c = 7.306 Å (Schwunck et al., Zeitschrift für anorganische und allgemeine Chemie 625, 407, 1999; COD 1521910). The relaxed volume is 1.4% larger. In the measured cell, the relaxed fractional coordinates put every atom within 0.13 Å of its measured place. One P atom's 4 nearest O in the measured crystal lie at a mean of 1.59 Å, and in the relaxed one the same atoms lie at a mean of 1.54 Å. Either the calculation or the measurement may be at fault, since published coordinates are often much less sure than the cell.", "Measured: volume 11.69 Å³/atom (diffraction)."], "notes_on_the_results": {"notes": ["Through its 6 O, Cu shares faces with 2 In, edges with 2 Cu, and corners with 2 In and 4 P. Through its 6 O, In shares faces with 2 Cu, and corners with 2 Cu, 2 In (In–O–In 130°) and 4 P. Through its 4 O, P shares corners with 4 Cu and 4 In.", "The formation energy is relative to fcc Cu, tetragonal In, black P (measured enthalpies usually start from red P or else from white P, which lies higher) and O₂ molecules.", "The relaxed crystal is itself among the listed phases, one from the Materials Project, and the Materials Project or the COD lists a sample in its space group.", "Without a U, the gap in r²SCAN of a compound with moments on an open d shell can be several times too narrow."]}, "run_times": {"relaxation_and_ground_state": ["The learned potential PET-MAD, first guess at the structure, which DFT may not use (32 atoms): 29 s on 4 vCPUs (Intel Xeon).", "r²SCAN single point, 21 runs (spin-polarised): from 9 s (32 atoms, 36 k-points, light settings) to 49 s (64 atoms, 54 k-points) on 16 vCPUs, summing to 6.7 min.", "r²SCAN single point, 2 runs (32 atoms, light settings): 18 s (36 k-points) and 30 s (32 k-points, spin-polarised) on 4 vCPUs (AMD EPYC).", "r²SCAN relaxation, 2 runs (spin-polarised): 19 s (32 atoms, 36 k-points, 6 steps) and 67 s (64 atoms, 54 k-points, 5 steps) on 16 vCPUs (AMD EPYC).", "r²SCAN single point with band energies, 3 runs (64 atoms, 54 k-points, spin-polarised): from 48 s (bands at 9 k-points) to 1.9 min (bands at 59 k-points) on 16 vCPUs (AMD EPYC), summing to 3.9 min.", "Together these used 3.3 vCPU-hours."]}}